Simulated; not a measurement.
{"formula": "TiPtSi", "space_group": "F-43m", "property": "relaxed structure and formation energy", "method": {"name": "r²SCAN", "program": "dft", "known_error": "On alloys and other crystals with few anions or none in our tests, it missed measured formation enthalpies by 0.05 eV per atom and volumes by 1.5% on average. Its competing phases and elements may have used any of our builds. Put on one zero, their energies agreed within 0.13 meV per atom in nine of ten, but about one magnetic run in fifty ended in another state."}, "notes": ["A learned potential took the relaxation's first steps, and DFT finished it. No distortion of lower symmetry was looked for, except any that an order of spins or orbitals brings, so the crystal may be unstable against one.", "The values with spin–orbit coupling rest on a further run, with no atom moved. All the others leave it out.", "The hull is built from a list of measured and predicted phases of these elements, in the same method. Most of those were relaxed by a learned potential and then loosely by DFT, which in a few left the potential's cell as it was.", "In our tests the cohesive energies of 22 transition metals missed by 0.4 eV per atom on average, and a compound carries its elements' errors in proportion.", "The formation energy is relative to ω-Ti (lower in r²SCAN than its usual form), fcc Pt and diamond Si.", "The relaxed crystal is itself among the listed phases, one from the Materials Project.", "In an intermetallic compound, boride, carbide or silicide of a transition metal, the gap in r²SCAN can be too wide as well as too narrow.", "With spin–orbit coupling a gap in r²SCAN is usually too narrow, so it needn't be nearer the real one than the gap without."], "values": {"formation_energy_eV_per_atom": -1.057, "energy_above_hull_meV_per_atom": 12, "cohesive_energy_eV_per_atom": 6.07, "band_gap_eV": 1.09, "gap_is_direct": false, "least_direct_gap_eV": 2.06, "density_g_per_cm3": 8.91, "volume_Å3_per_atom": 16.83, "magnetic_order": "none", "formation_energy_with_spin_orbit_eV_per_atom": -1.059, "band_gap_with_spin_orbit_eV": 0.94, "least_direct_gap_with_spin_orbit_eV": 1.93, "dimensions_of_bonding": 3, "is_polar": false, "nearest_neighbours_Å": {"Pt–Si": 2.54, "Ti–Pt": 2.54}, "neighbours": {"Ti": "4 Pt at 2.54 Å and 6 Si at 2.93 Å", "Pt": "4 Si at 2.54 Å and 4 Ti at 2.54 Å", "Si": "4 Pt at 2.54 Å and 6 Ti at 2.93 Å"}, "lowest_mixture_of_other_formulas": [{"formula": "Ti2PtSi2", "space_group": "P4/mbm", "share_of_atoms": 0.556, "formation_energy_eV_per_atom": -0.939, "structure_is_from": "Alexandria"}, {"formula": "Pt2TiSi", "space_group": "Cmcm", "share_of_atoms": 0.444, "formation_energy_eV_per_atom": -0.944, "structure_is_from": "Alexandria"}], "energy_above_that_mixture_meV_per_atom": -116}, "structure": {"cell": {"a": 5.868}, "sites": [["Ti", "4a", 0, 0, 0], ["Pt", "4c", 0.25, 0.25, 0.25], ["Si", "4b", 0.5, 0.5, 0.5]], "relaxed_in": "r²SCAN", "before_relaxation": {"source": "a calculated one from the Alexandria database", "space_group": "F-43m", "cell": {"a": 5.894}, "sites": [["Ti", "4a", 0, 0, 0], ["Pt", "4c", 0.25, 0.25, 0.25], ["Si", "4b", 0.5, 0.5, 0.5]]}}, "notes_on_the_results": {"notes": ["The crystal lies 12 meV per atom above another structure of this formula, one from the Materials Project in space group Pnma. That structure has a formation energy of −1.069 eV per atom and 14.7 Å³ per atom, and is listed with 12 atoms in its primitive cell. On its own mesh of k-points, that structure's gap is zero in r²SCAN. The Materials Project or the COD lists a sample in that space group.", "No moments survive from a start with parallel spins.", "The band gap is indirect, from Γ to X. The least direct gap lies at a point near k = (0.42, 0.42, 0). Here k is in the reciprocal axes of the conventional cell."]}, "run_times": {"relaxation_and_ground_state": ["r²SCAN single point, 3 runs (3 atoms): from 4 s (9×9×9 k-mesh) to 5 s (6×6×6 k-mesh, spin-polarised) on 4 vCPUs (AMD EPYC), summing to 13 s.", "r²SCAN relaxation (3 atoms, 6×6×6 k-mesh, 3 steps): 6 s on 4 vCPUs (AMD EPYC).", "r²SCAN single point with band energies, 3 runs (3 atoms, 6×6×6 k-mesh): from 4 s (bands at 15 k-points) to 5 s (bands at 46 k-points) on 4 vCPUs (AMD EPYC), summing to 13 s.", "r²SCAN+SOC single point with band energies, 2 runs (3 atoms, 5×5×5 k-mesh): 5 s (bands at 11 k-points) and 5 s (with a search for the band edges over many further k-points) on 4 vCPUs (AMD EPYC).", "Together these used 2.8 vCPU-minutes."]}}